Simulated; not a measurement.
{"formula": "NdZn11", "space_group": "I4_1/amd", "property": "plasma frequency and Fermi velocity", "method": {"name": "r²SCAN", "program": "Our DFT code and BoltzTraP2 26.3.1", "known_error": "In our tests on 28 metals, its plasma frequencies missed the measured ones by 13% in the median and were mostly too high, most of all in the magnets Fe and FeSn, at 1.7 and 2.6 times the measured."}, "notes": ["BoltzTraP2 interpolated the bands from 430 irreducible k-points. The sums over the Fermi surface are at 300 K, without spin–orbit coupling. The plasma frequency is Drude's, unscreened. All electrons are taken to have one mean free path λ, which isn't calculated. Correlations that make electrons heavier are left out.", "The remaining notes are on the crystal's structure and ground state.", "Nd is calculated as trivalent, with its 4f electrons held in the core, so their moment and levels are left out. Its PAW file is pslibrary's, regenerated with an added f projector that was set by agreement with VASP."], "caution": "The crystal's structure or ground state is in some doubt; see the notes after the results.", "structure": {"origin_choice": 2, "cell": {"a": 10.49, "c": 6.749}, "sites": [["Nd", "4a", 0, 0.75, 0.125], ["Zn", "4b", 0, 0.25, 0.375], ["Zn", "8d", 0, 0, 0.5], ["Zn", "32i", 0.1223, 0.0441, 0.1787]], "relaxed_in": "r²SCAN", "starting_structure": "a measured one from the Crystallography Open Database"}, "values": {"plasma_frequency_eV": 3.78, "rms_fermi_velocity_1e5_m_per_s": 6.1, "resistivity_times_mean_free_path_1e-16_ohm_m2": 23.1, "lowest_plasma_frequency_eV": 3.54, "highest_plasma_frequency_eV": 4.22, "resistivity_times_mean_free_path_along_best_axis_1e-16_ohm_m2": 19.8, "resistivity_times_mean_free_path_along_worst_axis_1e-16_ohm_m2": 25.2}, "ground_state": {"method": "r²SCAN", "program": "our DFT code", "energy_above_hull_meV_per_atom": 0, "magnetic_order_without_4f_moments": "none"}, "notes_on_the_results": {"notes": ["The plasma frequency is 3.54 eV in the ab plane and 4.22 along c, with a root mean square of 3.78. On their own k-mesh, these sums have 0.23 states per eV and atom at the Fermi level.", "The resistivity times λ is 25.2 × 10⁻¹⁶ Ω m² in the ab plane and 19.8 along c, with a harmonic mean of 23.1.", "The remaining notes are on the crystal's structure and ground state.", "Learned potentials relaxed some other structures of this formula and put them higher, and DFT didn't calculate them, so one may still be lower."]}, "run_times": {"this_property": ["Our DFT code, r²SCAN single point with band energies, 7 runs (24 atoms, 160 k-points): from 15 s (bands at 36 k-points) to 72 s (bands at 320 k-points) on 16 vCPUs (AMD EPYC), summing to 5.4 min.", "BoltzTraP2, band interpolation and Boltzmann transport, 4 runs (24 atoms, 6 bands): from 6 s (36 irreducible k-points) to 8 s (430 irreducible k-points) on 4 vCPUs (AMD EPYC), summing to 28 s.", "Together these used 88 vCPU-minutes."]}}